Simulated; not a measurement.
{"material": "5 layers of MoS₂, stacked as AbA CaC AbA CaC AbA", "series": ["5 layers of MoS₂: the stacking changes", "MoS₂ in alternating (ABA) stacking: the number of layers changes"], "method": "Plane-wave PAW DFT in VASP, with static nuclei and a dipole correction, for a free-standing stack. It's relaxed in r²SCAN+rVV10 at 380 eV and 12×12 k-points, and again in each of rev-vdW-DF2, optB86b-vdW and LDA, on that method's own lattice. The lattice is the lone layer's. HSE06-D3(BJ) gives single points on the r²SCAN+rVV10 structures, at 350 eV and 6×6 k-points. Levels are generalised Kohn–Sham ones, on the mesh and the lines of symmetry, or for HSE06 on its mesh and at the main method's edges and valleys. Spin–orbit coupling is left out unless it's named, and starts with spin were tried in r²SCAN+rVV10. Each layer's type of structure is assumed, and it may never have been made in that form. The stacking is chosen, and keeps its threefold symmetry. It needn't be the lowest. The FFT grids are set by hand, so that compared runs share them, and VASP warns wherever one is under its accurate size.", "definitions": "A stacking's letters are its planes' sites from the bottom, with capitals for the anions and a space between layers. Two layers are parallel if the sites run the same way from the first plane of each to its second. The binding energy is against the layers alone on the same lattice, per area of one interface, and a spacing is between the facing planes of atoms. The potential's step is the electrostatic potential in the vacuum above less that below, and so is positive where the dipole points up. An electron's vacuum level is that much higher below than above. The polarisation is the dipole per area, which is ε₀ times the step. The moved electrons are those that cross the middle of a gap as the layers are put together.", "known_errors": ["Against measurements, r²SCAN+rVV10's mean absolute error, as a share of their mean, is 16% for the steps of BN's and four dichalcogenides' parallel stacks of 2 to 6 layers (chiefly Wang et al., arXiv:2108.07659, and Cao et al., arXiv:2407.20303; 14 values, mostly too low; 18% in changes between like cases, with 13 of 16 the right way; mark met); 0.3% for hexagonal layers' lattice constants, against their bulk crystals' (11 values, mostly too high; 2.2% in changes between like cases, with 53 of 53 the right way; mark met); 1.6% for the distances between layers' middles, against their bulk crystals' (13 values, mostly too high; 3.4% in changes between like cases, with 67 of 67 the right way; mark met). The marks are our own, and were set beforehand.", "r²SCAN+rVV10's steps are 10% off measured ones in bilayers and 20% in thicker stacks, for BN and dichalcogenides. It puts MoS₂'s above those of WS₂, MoSe₂ and WSe₂, where the one study of all four puts it lowest.", "The LDA has no long-range dispersion. Its binding energies in an early sample of bilayers differ from r²SCAN+rVV10's by 34% (144 cases, mostly below, and 50% at worst).", "Band edges and gaps weren't checked against measurements. These methods' gaps, HSE06's included, are usually under a free layer's quasiparticle gap."], "layers": [{"layer": "MoS₂", "structure": "trigonal prismatic (H)", "r²SCAN+rVV10": {"own_lattice_constant_A": 3.171, "strain_percent": 0.0, "size_of_its_own_step_V": 0.0}}], "each_layer_against_the_one_below": ["parallel", "parallel", "parallel", "parallel"], "lattice_constant_A": {"r²SCAN+rVV10": 3.171, "rev-vdW-DF2": 3.163, "optB86b-vdW": 3.161, "LDA": 3.12}, "binding_energy_meV_per_A2": {"r²SCAN+rVV10": 22.13, "LDA": 12.58}, "spacings_from_the_bottom_A": {"r²SCAN+rVV10": [3.103, 3.093, 3.093, 3.103], "rev-vdW-DF2": [3.02, 3.018, 3.018, 3.02], "optB86b-vdW": [3.035, 3.034, 3.034, 3.035], "LDA": [2.892, 2.9, 2.9, 2.892]}, "potential's_step_mV": {"r²SCAN+rVV10": 0.0, "rev-vdW-DF2": 0.0, "optB86b-vdW": 0.0, "LDA": 0.0, "HSE06-D3(BJ)": 0.0}, "methods_agree_on_its_sign": "too small to tell", "polarisation_pC_per_m": {"r²SCAN+rVV10": 0.0, "rev-vdW-DF2": 0.0, "optB86b-vdW": 0.0, "LDA": 0.0, "HSE06-D3(BJ)": 0.0}, "rise_of_the_mean_potential_at_the_atoms_from_each_layer_to_the_next_mV": {"r²SCAN+rVV10": [61.6, -54.0, 54.0, -61.6], "rev-vdW-DF2": [70.1, -60.1, 60.1, -70.1], "rev-vdW-DF2 with spin–orbit coupling": [70.0, -60.0, 60.0, -70.0], "optB86b-vdW": [65.8, -56.8, 56.8, -65.8], "LDA": [94.9, -78.8, 78.8, -94.9], "HSE06": [56.1, -49.6, 49.6, -56.1]}, "electrons_moved_up_across_each_gap_1e12_per_cm2": {"r²SCAN+rVV10": [-1.81, 1.8, -1.8, 1.81]}, "gap_eV": {"r²SCAN+rVV10": 1.098, "rev-vdW-DF2": 0.949, "rev-vdW-DF2 with spin–orbit coupling": 0.92, "optB86b-vdW": 0.979, "LDA": 0.813, "HSE06": 1.507}, "valence_and_conduction_edges_against_the_vacuum_above_eV": {"r²SCAN+rVV10": [-5.541, -4.442], "rev-vdW-DF2": [-5.555, -4.606], "rev-vdW-DF2 with spin–orbit coupling": [-5.552, -4.632], "optB86b-vdW": [-5.524, -4.545], "LDA": [-5.455, -4.642], "HSE06": [-5.775, -4.268]}, "their_places": {"r²SCAN+rVV10": ["Γ, with 5%, 24%, 40%, 24% and 5% on the layers from the bottom", "K, with 0%, 50%, 0%, 50% and 0% on the layers from the bottom"], "rev-vdW-DF2 with spin–orbit coupling": ["Γ, with 5%, 24%, 40%, 24% and 5% on the layers from the bottom", "0.56 of the way from Γ to K, with 8%, 28%, 28%, 28% and 8% on the layers from the bottom"], "HSE06": ["Γ, with 5%, 25%, 40%, 25% and 5% on the layers from the bottom", "K, with 0%, 50%, 0%, 50% and 0% on the layers from the bottom"]}, "r²SCAN+rVV10_structure": {"cell_A": [[2.7463, -1.5856, 0.0], [2.7463, 1.5856, 0.0], [0.0, 0.0, 43.0]], "fractional_positions": {"S": "0.0000 0.0000 0.1747; 0.0000 0.0000 0.2472; 0.6667 0.6667 0.3193; 0.6667 0.6667 0.3918; 0.0000 0.0000 0.4638; 0.0000 0.0000 0.5362; 0.6667 0.6667 0.6082; 0.6667 0.6667 0.6807; 0.0000 0.0000 0.7528; 0.0000 0.0000 0.8253", "Mo": "0.3333 0.3333 0.2109; 0.0000 0.0000 0.3556; 0.3333 0.3333 0.5000; 0.0000 0.0000 0.6444; 0.3333 0.3333 0.7891"}}, "run_times": ["r²SCAN+rVV10 relaxation in VASP, 3 runs (3 atoms): 91 to 119 s each on 8 vCPUs (AMD EPYC).", "r²SCAN+rVV10 relaxation in VASP (15 atoms): 573 s on 16 vCPUs (AMD EPYC).", "r²SCAN+rVV10 single point and bands in VASP (15 atoms): 300 s on 32 vCPUs (AMD EPYC).", "rev-vdW-DF2 relaxation in VASP, 3 runs (3 to 15 atoms): 71 to 1,088 s each on 8 vCPUs (AMD EPYC).", "rev-vdW-DF2 single point and bands in VASP (15 atoms): 296 s on 16 vCPUs (AMD EPYC).", "rev-vdW-DF2 single point and bands with spin–orbit coupling in VASP (15 atoms): 648 s on 32 vCPUs (Intel Xeon).", "optB86b-vdW relaxation in VASP, 3 runs (3 to 15 atoms): 59 to 527 s each on 8 vCPUs (AMD EPYC).", "optB86b-vdW single point and bands in VASP (15 atoms): 239 s on 16 vCPUs (AMD EPYC).", "LDA relaxation in VASP, 3 runs (3 to 15 atoms): 29 to 591 s each on 8 vCPUs (AMD EPYC).", "LDA single point and bands in VASP (15 atoms): 328 s on 16 vCPUs (AMD EPYC).", "r²SCAN+rVV10 single points with spin in VASP (15 atoms): 1,212 s on 16 vCPUs (AMD EPYC).", "r²SCAN+rVV10 single points of the layers, together and alone, in VASP (15 atoms): 659 s on 16 vCPUs (AMD EPYC).", "HSE06-D3(BJ) single point in VASP (15 atoms): 2,045 s on 32 vCPUs (Intel Xeon)."]}